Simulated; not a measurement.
{"material": "amorphous Ge₄₀Te₄₂Se₁₈", "nominal_atomic_percent": {"Ge": 40.0, "Se": 18.0, "Te": 42.0}, "how_its_cells_were_made": "A learned potential (a NEP) cooled 6 melts of about 100 atoms (starting temperature 1200 K) at 0.7 to 2.1 K/ps, under 0.3 GPa, and another, PET-MAD, annealed them. VASP, in r²SCAN+rVV10 without spin, then relaxed each glass's atoms and volume at 0 K. The melts were cooled under a load, which was chosen to bring six trial glasses near their measured densities. So fast a quench leaves more disorder than a real glass has, and the composition may really crystallise or unmix.", "cells": 6, "density": {"method": "The volume that VASP's r²SCAN+rVV10 gave after the learned potential's quench.", "known_error": "It was about 4% under the measured density in 32 chalcogenide glasses and films.", "g_per_cm3": 5.15}, "thermal_conductivity": {"method": "Calculated by the harmonic theory of Allen and Feldman, in r²SCAN+rVV10 without spin, by our plane-wave PAW DFT code. That relaxed each cell's atoms again at its volume, to 0.003 eV/Å, and found its force constants by perturbation theory, at 300 eV and Γ. They were interpolated to 4×4×4 wavevectors, with the long-ranged forces of the Born charges. Those forces are left out in cells 3, 5 and 6, where the filled and empty levels at that k-point, which may be a defect's, lie within 0.5 eV, and the levels there are smeared by 0.05 eV. A mode's diffusivity sums its couplings to the others by the heat flux, and we gave that sum's delta function a Gaussian's standard deviation of 0.32 to 0.33 meV, which is four spacings of the lower half of the modes. The modes have Bose–Einstein statistics, and the structure is frozen at every temperature. Anharmonicity, the long free paths of sound waves, any electrons' heat and a film's interfaces are left out.", "known_error": "It usually reads low, and it failed its check on changes. For about 35 chalcogenide glasses and films at room temperature, it gave a median of about 0.75 of the measured value, and 0.6 to 1.15 for eight in ten. Most bulk selenides read about 0.7, as did Ge₂Sb₂Te₅, the best-measured film, while one laboratory's films and two Te-rich glasses mostly read high. It followed the changes among bulk Ge–Ga–Se glasses, but among like tellurides it did worse than assuming none. Other temperatures are unchecked, and many such glasses soften or crystallise below 600 K.", "numerical_tests": "In tests on about ten chalcogenide cells, another k-point moved the value at 300 K by up to 4%, and the recommended 500 eV by about 1% at most. Leaving out the Born charges' forces lowered it by 2 to 6%. VASP's force constants, with our own sum, gave 7% more in one cell. Twice the atoms moved GeSe₂'s by −1 ± 3%.", "cautions": ["Some of these results are doubtful; see the notes after them."], "at_300_k_w_per_m_k": 0.147, "its_standard_error_over_the_cells": 0.004, "by_cell_at_300_k_w_per_m_k": {"1": 0.157, "2": 0.153, "3": 0.15, "4": 0.136, "5": 0.134, "6": 0.154}, "thermal_diffusivity_at_300_k_mm2_per_s": 0.115, "by_temperature_w_per_m_k": {"100 K": 0.137, "150 K": 0.143, "200 K": 0.145, "250 K": 0.147, "300 K": 0.147, "400 K": 0.148, "500 K": 0.148, "600 K": 0.148}, "notes_on_the_results": {"cautions": ["In cell 6, some interpolated modes away from Γ are imaginary, and are left out."]}}, "minimum_thermal_conductivity": {"method": "Cahill and Pohl's formula, for comparison, with the speeds of sound from Voigt's averages of VASP's r²SCAN+rVV10 elastic constants. For those a learned potential proposed how the ions follow a strain.", "known_error": "It reads high. For about 35 chalcogenides, the value at 300 K was a median 1.3 times the measured one, and 1.1 to 2.1 for eight in ten. Such cells' Young's moduli average about 14% under the measured ones, so the speeds are probably a little low.", "longitudinal_and_transverse_speeds_km_per_s": [2.4, 1.32], "at_300_k_w_per_m_k": 0.28, "at_high_temperature_w_per_m_k": 0.28}, "thermodynamics": {"method": "Our harmonic sums over the same r²SCAN+rVV10 modes of our DFT code, at constant volume.", "known_error": "They weren't checked against measurements. They leave out anharmonicity, expansion, the glass transition and the configurational entropy.", "heat_capacity_j_per_g_k": {"100 K": 0.195, "150 K": 0.224, "200 K": 0.237, "250 K": 0.244, "300 K": 0.248, "400 K": 0.252, "500 K": 0.254, "600 K": 0.255}, "vibrational_entropy_at_300_k_j_per_k_and_mole_of_atoms": 44.6, "zero_point_energy_mev_per_atom": 22.5}, "vibrations": {"method": "Our sums over the same harmonic r²SCAN+rVV10 modes and Allen–Feldman diffusivities of our DFT code, with the cells pooled. A participation ratio is 1 where all atoms share a mode's energy equally.", "known_error": "They weren't checked against measurements. In four cells of various glasses, VASP's wavenumbers agreed within about 5 cm⁻¹ (root mean square). So small a cell describes the lowest band poorly, and overstates a localised mode's participation ratio.", "columns": ["per cent of the modes", "their mean diffusivity in mm²/s", "per cent of the conductivity at 300 K", "their mean participation ratio at Γ", "per cent of the infrared intensity at Γ, by the Born charges of cells 1, 2 and 4"], "by_wavenumber_per_cm": {"0 to 20": [2.4, 0.529, 11.5, 0.34, 0.6], "20 to 40": [9.6, 0.292, 25.1, 0.44, 2.7], "40 to 60": [13.4, 0.203, 24.4, 0.46, 4.4], "60 to 80": [14.0, 0.142, 17.8, 0.46, 6.7], "80 to 100": [10.6, 0.098, 9.2, 0.38, 7.1], "100 to 120": [6.2, 0.063, 3.5, 0.26, 7.7], "120 to 140": [5.8, 0.038, 1.9, 0.19, 9.8], "140 to 160": [6.3, 0.034, 1.9, 0.17, 11.6], "160 to 180": [6.7, 0.027, 1.6, 0.15, 9.6], "180 to 200": [5.9, 0.022, 1.1, 0.13, 8.2], "200 to 220": [6.1, 0.019, 1.0, 0.11, 9.3], "220 to 240": [5.2, 0.016, 0.7, 0.1, 9.3], "240 to 260": [3.4, 0.01, 0.3, 0.07, 6.5], "260 to 280": [2.8, 0.005, 0.1, 0.05, 4.8], "280 to 300": [1.2, 0.005, 0.0, 0.05, 1.0], "300 to 320": [0.3, 0.0, 0.0, 0.03, 0.6]}}, "dielectric_response": {"method": "Perturbation theory in r²SCAN+rVV10 by our DFT code, on one shifted k-point, with the ions' part from the harmonic modes at Γ. One soft mode can dominate that part in a cell, so these are medians over cells 1, 2 and 4.", "known_error": "These weren't checked against measurements, and defect levels in a quenched cell's gap can inflate them. In 99 chalcogenide cells the electronic constant was a median 6% above that of a method in VASP, and the static one 9%. In cells 1, 2 and 4, the program warned that the k-points may be too few for this response.", "electronic_dielectric_constant": 14.7, "static_dielectric_constant": 28.9, "mean_born_charges_e": {"Ge": 2.23, "Se": -1.95, "Te": -1.2}}, "notes_on_the_results": {"remarks": ["1 of the 6 melts showed Bragg peaks at first, and ended amorphous only when cooled again, faster."]}, "run_times": ["r²SCAN+rVV10 relaxation, perturbation theory with a field and Allen–Feldman sums in our DFT code, 3 runs (100 atoms): 1,130 to 1,405 s each on 16 vCPUs (AMD EPYC).", "r²SCAN+rVV10 relaxation, perturbation theory and Allen–Feldman sums in our DFT code, 3 runs (100 atoms): 933 to 1,211 s each on 16 vCPUs (AMD EPYC)."]}